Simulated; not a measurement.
{"formula": "Pt2AuIn2", "space_group": "Immm", "property": "electric field gradients and quadrupole couplings", "method": {"name": "r²SCAN", "program": "dft", "known_error": "These runs use's own PAW data, which differ from the ground state's."}, "notes": ["The gradients are for atoms at rest. Vzz is the tensor's principal value of largest size. A coupling is the size of eQVzz/h, for the isotope's tabulated quadrupole moment Q (Stone, IAEA, INDC(NDS)-0833, 2021).", "Spin–orbit coupling is left out, which can move the gradients at and beside Pt, Au and In. In our tests it moved some heavy elements' by next to nothing, and Bi's in Bi₂Se₃ by over half.", "We haven't compared a gradient at Pt with measurement, so the known error doesn't cover it."], "caution": "Some of these results are doubtful; see the notes after them.", "structure": {"cell": {"a": 3.942, "b": 6.533, "c": 7.289}, "sites": [["Pt", "4g", 0, 0.292, 0], ["Au", "2b", 0, 0.5, 0.5], ["In", "4i", 0, 0, 0.2889]], "relaxed_in": "r²SCAN", "starting_structure": "a calculated one from the Alexandria database"}, "values": {"sites": {"Pt": {"Vzz_1e21_V_per_m2": -19.2, "asymmetry": 0.87}, "Au": {"Vzz_1e21_V_per_m2": 27.0, "asymmetry": 0.22, "Vzz_axis": "along c", "isotope": "197Au", "quadrupole_coupling_size_MHz": 358, "highest_NQR_line_MHz": 180}, "In": {"Vzz_1e21_V_per_m2": 4.79, "asymmetry": 0.65, "isotope": "115In", "quadrupole_coupling_size_MHz": 89.4, "highest_NQR_line_MHz": 14.4}}}, "ground_state": {"method": "r²SCAN", "program": "dft", "energy_above_hull_meV_per_atom": 104, "magnetic_order": "none"}, "notes_on_the_results": {"notes": ["By Löwdin's projections in the DFT code, Au's d orbitals hold 9.66 electrons, and dxy + dx²−y² − (dxz + dyz)/2 − dz² is −0.03, with z along the axis of Vzz. These counts move charge from anions to cations, so they compare only between sites with like neighbours, and to about 0.03 electron. A positive imbalance makes Vzz more positive, but uneven p orbitals, which aren't counted, often outweigh it.", "The gradient at Pt is what is left of large parts that cancel.", "The gradient at Au is less sure than the known error says. Those of linear gold(I) were 11 to 38% too small, and those of square-planar gold(III) up to 1.9 mm/s off, most of all where the measured one is near zero.", "At Pt and In, a coarser mesh of k-points may change the gradient by up to a quarter, or by 0.04 × 10²¹ V/m² where it is small.", "Where the asymmetry is near 1, Vzz's sign and axis say little."]}, "run_times": {"this_property": ["r²SCAN single point with electric field gradients (5 atoms, 4,608 k-points): 40 s on 4 vCPUs (Intel Xeon).", "r²SCAN single point with electric field gradients on a coarser k-mesh as a check (5 atoms, 2,304 k-points): 33 s on 4 vCPUs (Intel Xeon).", "r²SCAN single point (5 atoms, 1,215 k-points): 47 s on 4 vCPUs (Intel Xeon).", "Together these used 8.0 vCPU-minutes."]}}